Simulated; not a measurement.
{"formula": "Ag4MnSb2S6", "space_group": "P2_1/c", "property": "phonon spectrum", "method": {"name": "harmonic phonons by finite displacements in r²SCAN", "program": "The DFT code for the forces and phonopy 4.13 for the interpolation, with our own scripts for the force constants and sums", "known_error": "In our tests of r²SCAN on magnetic insulators, mostly with a U, the highest optical frequency at Γ, without any longitudinal shift, was typically 1% from the measured one and at worst 35% (17 crystals), and the entropy, which lacks the spins' part, up to 22% too low (4)."}, "notes": ["The force constants are from frozen waves at 8 distinct wavevectors, on a superlattice that is at least 13 Å across.", "The LO–TO splitting is from Born charges and ε∞ found by perturbation theory with PBEsol+U, on the crystal as relaxed in PBEsol+U, with a U of 3.9 eV on Mn, so the longitudinal modes and the highest frequency are less sure than the rest.", "The sums over the modes are given whether or not the crystal survives to each temperature, and leave out anharmonicity, thermal expansion and the spins' part.", "An instability between the calculated wavevectors could be missed, as could a weak one to a uniform strain.", "The Debye temperature is that of a Debye spectrum with the same mean frequency, and can lie far from the usual one, which rests on the sound waves.", "The dispersion's lines are in the reciprocal axes of the conventional cell, and run from Γ up to the wave that doubles the primitive cell. A point with * is interpolated, which is least sure for the lowest branches, and can make a real mode imaginary. At ζ = 0 the longitudinal modes have their shift for that direction.", "Wavevectors q are in the reciprocal axes of the conventional cell.", "The values leave out spin–orbit coupling.", "The remaining notes are on the crystal's structure and ground state.", "r²SCAN can choose the wrong magnetic order, or give one to a crystal that really has none."], "caution": "The crystal's structure or ground state is in some doubt; see the notes after the results.", "structure": {"cell": {"a": 6.667, "b": 8.03, "c": 12.294, "beta": 120.91}, "sites": [["Ag", "4e", 0.2491, 0.2009, 0.3198], ["Ag", "4e", 0.2595, 0.5336, 0.022], ["Mn", "2a", 0, 0, 0], ["Sb", "4e", 0.3436, 0.6548, 0.3116], ["S", "4e", 0.101, 0.592, 0.7236], ["S", "4e", 0.2591, 0.2374, 0.6039], ["S", "4e", 0.3463, 0.6747, 0.514]], "relaxed_in": "r²SCAN", "starting_structure": "a measured one from the Crystallography Open Database"}, "values": {"has_imaginary_modes": false, "highest_frequency_cm-1": 344, "optical_frequencies_at_gamma_cm-1": [32, 33, 35, 35, 38, 39, 39, 42, 44, 46, 48, 51, 52, 52, 54, 56, 61, 62, 64, 65, 66, 70, 72, 75, 75, 91, 94, 95, 98, 102, 103, 107, 111, 112, 124, 127, 129, 137, 150, 155, 167, 173, 177, 178, 178, 179, 190, 193, 202, 209, 212, 213, 215, 224, 228, 253, 258, 269, 270, 273, 276, 280, 285, 292, 296, 300, 307, 307, 314, 315, 315, 324, 334, 338, 342], "frequencies_at_zone_boundary_cm-1": {"q = (0, 0, 1/2)": [26, 26, 29, 29, 33, 33, 34, 34, 40, 40, 45, 45, 47, 47, 51, 51, 53, 53, 57, 57, 61, 61, 69, 69, 72, 72, 74, 74, 83, 83, 98, 98, 101, 101, 107, 107, 123, 123, 128, 128, 143, 143, 163, 163, 175, 175, 183, 183, 188, 188, 196, 196, 215, 215, 219, 219, 223, 223, 255, 255, 270, 270, 276, 276, 283, 283, 294, 294, 308, 308, 312, 312, 316, 316, 330, 330, 341, 341], "q = (1/2, 0, 0)": [28, 29, 31, 32, 35, 37, 39, 39, 40, 42, 44, 45, 48, 49, 51, 52, 55, 56, 56, 60, 64, 66, 68, 69, 69, 72, 76, 78, 81, 84, 88, 96, 98, 100, 114, 119, 127, 128, 129, 132, 133, 142, 143, 163, 171, 172, 173, 186, 188, 191, 197, 201, 210, 211, 215, 222, 225, 226, 248, 258, 269, 272, 273, 276, 282, 290, 299, 300, 301, 309, 311, 313, 321, 322, 328, 328, 333, 336], "q = (0, 1/2, 0)": [28, 28, 32, 32, 34, 34, 38, 38, 42, 42, 44, 44, 49, 49, 51, 51, 52, 52, 60, 60, 63, 63, 68, 68, 74, 74, 82, 82, 88, 88, 90, 90, 101, 101, 120, 120, 126, 126, 127, 127, 129, 129, 158, 158, 173, 173, 184, 184, 186, 186, 200, 200, 209, 209, 214, 214, 222, 222, 254, 254, 268, 268, 280, 280, 285, 285, 298, 298, 305, 305, 311, 311, 312, 312, 332, 332, 344, 344], "q = (0, 1/2, 1/2)": [29, 29, 32, 32, 37, 37, 39, 39, 39, 39, 44, 44, 48, 48, 50, 50, 52, 52, 63, 63, 64, 64, 73, 73, 74, 74, 85, 85, 85, 85, 90, 90, 97, 97, 119, 119, 125, 125, 128, 128, 131, 131, 164, 164, 176, 176, 176, 176, 183, 183, 203, 203, 203, 203, 217, 217, 223, 223, 253, 253, 268, 268, 281, 281, 284, 284, 299, 299, 302, 302, 311, 311, 312, 312, 338, 338, 338, 338], "q = (1/2, 0, 1/2)": [30, 30, 31, 31, 36, 36, 39, 39, 42, 42, 43, 43, 49, 49, 50, 50, 55, 55, 59, 59, 64, 64, 68, 68, 72, 72, 78, 78, 82, 82, 94, 94, 101, 101, 120, 120, 126, 126, 131, 131, 135, 135, 155, 155, 163, 163, 181, 181, 192, 192, 200, 200, 210, 210, 222, 222, 224, 224, 252, 252, 269, 269, 274, 274, 286, 286, 299, 299, 307, 307, 311, 311, 321, 321, 330, 330, 333, 333], "q = (1/2, 1/2, 1/2)": [30, 30, 32, 32, 39, 39, 39, 39, 47, 47, 48, 48, 49, 49, 55, 55, 56, 56, 60, 60, 63, 63, 66, 66, 72, 72, 78, 78, 88, 88, 101, 101, 105, 105, 107, 107, 120, 120, 126, 126, 140, 140, 151, 151, 173, 173, 183, 183, 193, 193, 194, 194, 209, 209, 220, 220, 223, 223, 253, 253, 262, 262, 276, 276, 285, 285, 302, 302, 308, 308, 314, 314, 316, 316, 330, 330, 336, 336], "q = (1/2, 1/2, 0)": [31, 31, 32, 32, 39, 39, 41, 41, 45, 45, 49, 49, 51, 51, 52, 52, 55, 55, 62, 62, 64, 64, 68, 68, 75, 75, 77, 77, 84, 84, 101, 101, 105, 105, 108, 108, 121, 121, 124, 124, 139, 139, 155, 155, 174, 174, 183, 183, 191, 191, 195, 195, 204, 204, 217, 217, 228, 228, 250, 250, 265, 265, 276, 276, 285, 285, 296, 296, 309, 309, 313, 313, 319, 319, 330, 330, 335, 335]}, "dispersion_cm-1": {"(ζ, 0, 0)": {"ζ = 0": [0, 0, 0, 32, 33, 35, 36, 38, 39, 39, 42, 44, 46, 48, 51, 52, 52, 54, 56, 61, 62, 64, 65, 66, 70, 73, 75, 76, 91, 94, 95, 98, 102, 103, 107, 111, 112, 125, 129, 130, 137, 150, 155, 167, 176, 177, 178, 178, 188, 190, 193, 209, 211, 213, 214, 215, 224, 230, 253, 258, 269, 270, 273, 276, 280, 287, 292, 297, 300, 307, 314, 315, 315, 322, 324, 334, 339, 342], "ζ = 1/4*": [21, 22, 30, 32, 34, 36, 37, 37, 40, 41, 44, 44, 47, 50, 52, 52, 54, 55, 57, 60, 61, 62, 67, 68, 71, 72, 76, 76, 80, 88, 88, 95, 99, 105, 110, 115, 120, 126, 131, 134, 136, 143, 151, 167, 169, 173, 176, 182, 189, 189, 203, 203, 207, 213, 218, 218, 225, 227, 252, 256, 268, 273, 274, 275, 280, 289, 296, 297, 301, 308, 313, 313, 318, 321, 326, 331, 338, 338], "ζ = 1/2": [28, 29, 31, 32, 35, 37, 39, 39, 40, 42, 44, 45, 48, 49, 51, 52, 55, 56, 56, 60, 64, 66, 68, 69, 69, 72, 76, 78, 81, 84, 88, 96, 98, 100, 114, 119, 127, 128, 129, 132, 133, 142, 143, 163, 171, 172, 173, 186, 188, 191, 197, 201, 210, 211, 215, 222, 225, 226, 248, 258, 269, 272, 273, 276, 282, 290, 299, 300, 301, 309, 311, 313, 321, 322, 328, 328, 333, 336]}, "(0, ζ, 0)": {"ζ = 0": [0, 0, 0, 32, 33, 35, 35, 38, 39, 39, 42, 46, 46, 48, 51, 52, 52, 54, 56, 61, 62, 64, 65, 66, 70, 73, 75, 76, 91, 94, 95, 98, 102, 103, 107, 111, 113, 124, 127, 129, 139, 150, 155, 167, 173, 178, 178, 179, 180, 192, 193, 202, 209, 212, 213, 215, 224, 228, 257, 258, 269, 270, 276, 280, 283, 285, 296, 300, 302, 307, 307, 314, 315, 318, 324, 338, 341, 342], "ζ = 1/4*": [18, 19, 30, 33, 33, 36, 36, 39, 39, 42, 44, 44, 45, 50, 51, 51, 53, 55, 57, 61, 62, 62, 64, 64, 73, 75, 76, 80, 89, 92, 94, 96, 99, 104, 110, 114, 116, 123, 128, 129, 136, 143, 155, 164, 174, 174, 180, 183, 184, 189, 195, 202, 210, 210, 211, 217, 222, 227, 253, 257, 269, 269, 278, 281, 283, 285, 296, 298, 303, 307, 309, 312, 313, 317, 326, 337, 342, 343], "ζ = 1/2": [28, 28, 32, 32, 34, 34, 38, 38, 42, 42, 44, 44, 49, 49, 51, 51, 52, 52, 60, 60, 63, 63, 68, 68, 74, 74, 82, 82, 88, 88, 90, 90, 101, 101, 120, 120, 126, 126, 127, 127, 129, 129, 158, 158, 173, 173, 184, 184, 186, 186, 200, 200, 209, 209, 214, 214, 222, 222, 254, 254, 268, 268, 280, 280, 285, 285, 298, 298, 305, 305, 311, 311, 312, 312, 332, 332, 344, 344]}, "(0, 0, ζ)": {"ζ = 0": [0, 0, 0, 32, 33, 35, 38, 38, 39, 39, 42, 44, 46, 48, 51, 52, 52, 54, 56, 61, 62, 64, 65, 66, 70, 73, 75, 76, 91, 94, 95, 98, 102, 103, 107, 111, 112, 124, 127, 129, 137, 150, 155, 167, 177, 178, 178, 178, 189, 190, 193, 209, 212, 212, 213, 215, 224, 230, 253, 258, 269, 270, 273, 276, 280, 285, 292, 300, 303, 307, 313, 314, 315, 315, 324, 334, 340, 342], "ζ = 1/4*": [15, 15, 23, 32, 33, 34, 36, 38, 39, 40, 41, 45, 46, 48, 51, 51, 52, 54, 54, 60, 61, 65, 66, 68, 71, 73, 75, 76, 89, 89, 94, 98, 99, 102, 106, 110, 119, 124, 128, 128, 139, 148, 158, 166, 175, 176, 179, 183, 188, 189, 193, 203, 213, 214, 215, 216, 223, 228, 253, 257, 270, 270, 274, 276, 280, 285, 293, 297, 306, 308, 313, 313, 315, 316, 326, 333, 340, 342], "ζ = 1/2": [26, 26, 29, 29, 33, 33, 34, 34, 40, 40, 45, 45, 47, 47, 51, 51, 53, 53, 57, 57, 61, 61, 69, 69, 72, 72, 74, 74, 83, 83, 98, 98, 101, 101, 107, 107, 123, 123, 128, 128, 143, 143, 163, 163, 175, 175, 183, 183, 188, 188, 196, 196, 215, 215, 219, 219, 223, 223, 255, 255, 270, 270, 276, 276, 283, 283, 294, 294, 308, 308, 312, 312, 316, 316, 330, 330, 341, 341]}}, "density_of_states": {"bin_width_cm-1": 20, "percent_of_modes": [0, 10, 14, 11, 6, 5, 7, 2, 4, 6, 6, 3, 3, 5, 5, 8, 5, 1]}, "mean_frequency_cm-1": 155, "mean_frequency_by_element_cm-1": {"Ag": 70, "Mn": 128, "Sb": 118, "S": 228}, "debye_temperature_of_the_mean_frequency_K": 297, "widest_gap_cm-1": 14, "branch_groups": [{"branches": 58, "range_cm-1": [0, 234], "kinetic_energy_percent": {"Ag": 40, "S": 32, "Sb": 18, "Mn": 10}}, {"branches": 20, "range_cm-1": [248, 344], "kinetic_energy_percent": {"S": 86}}], "zero_point_energy_meV_per_atom": 28.8, "vibrational_free_energy_meV_per_atom": {"50 K": 27, "100 K": 21, "200 K": -4, "298 K": -40, "600 K": -193, "1000 K": -456}, "vibrational_entropy_J_per_K_mol_atoms": {"50 K": 7.8, "100 K": 17.0, "200 K": 30.5, "298 K": 39.6, "600 K": 56.4, "1000 K": 69.1}, "isochoric_heat_capacity_J_per_K_mol_atoms": {"50 K": 10.2, "100 K": 16.6, "200 K": 21.9, "298 K": 23.4, "600 K": 24.5, "1000 K": 24.8}, "isochoric_specific_heat_at_298_K_J_per_g_K": 0.33, "mean_on_site_force_constant_N_per_m": {"Ag": 53, "Mn": 60, "Sb": 150, "S": 110}, "rms_displacement_along_one_axis_at_298_K_Å": {"Ag": 0.178, "Mn": 0.123, "Sb": 0.111, "S": 0.115}, "rms_displacement_along_one_axis_at_0_K_Å": {"Ag": 0.056, "Mn": 0.054, "Sb": 0.041, "S": 0.055}, "rms_displacement_by_axis_at_298_K_Å": {"Ag": {"a": 0.182, "b": 0.153, "c": 0.2}, "Mn": {"a": 0.122, "b": 0.123, "c": 0.125}, "Sb": {"a": 0.114, "b": 0.108, "c": 0.111}, "S": {"a": 0.115, "b": 0.11, "c": 0.12}}}, "ground_state": {"method": "r²SCAN", "program": "dft", "energy_above_hull_meV_per_atom": 17, "magnetic_order": "antiferromagnetic"}, "notes_on_the_results": {"notes": ["The optical frequencies at Γ are without the shift of the longitudinal modes, which takes none above the highest.", "The zone's boundary is listed only where a wave doubles the cell. The softest mode there has 66% of its kinetic energy on Ag, 18% on Sb and 12% on S. Ag moves furthest.", "The forces are those of its calculated antiferromagnetic order at 0 K.", "The remaining notes are on the crystal's structure and ground state.", "Without a U, the gap in r²SCAN of a compound with moments on an open d shell can be several times too narrow."]}, "run_times": {"this_property": ["r²SCAN single point, 188 runs (spin-polarised): from 48 s (26 atoms, 48 k-points) to 4.9 min (52 atoms, 24 k-points) on 16 vCPUs, summing to 7.9 h.", "PBEsol+U single point, 2 runs (26 atoms, spin-polarised): 15 s (24 k-points) and 50 s (72 k-points) on 16 vCPUs (AMD EPYC).", "PBEsol+U relaxation (26 atoms, 24 k-points, spin-polarised, 8 steps): 34 s on 16 vCPUs (AMD EPYC).", "PBEsol+U single point with band energies, 3 runs (26 atoms, 72 k-points, spin-polarised): from 34 s (bands at 15 k-points) to 73 s (bands at 80 k-points) on 16 vCPUs (AMD EPYC), summing to 2.9 min.", "PBEsol+U DFPT permittivity and Born charges with their ground state (26 atoms, 54 k-points, 360-point k-mesh for the field's response in a reduced basis, spin-polarised): 25 min on 32 vCPUs (Intel Xeon).", "phonopy, phonon spectrum and thermal properties from given force constants (26 atoms): 13 s on 4 vCPUs (Intel Xeon).", "phonopy, phonon density of states from given force constants (26 atoms): 3 s on 4 vCPUs (Intel Xeon).", "phonopy, phonon dispersion from given force constants (26 atoms): 2 s on 4 vCPUs (Intel Xeon).", "Together these used 140 vCPU-hours."]}}